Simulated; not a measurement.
{"formula": "KMo3Se3", "space_group": "P6_3/m", "property": "lattice thermal conductivity", "of": {"temperature_K": 300}, "method": {"name": "the phonons' Boltzmann equation with three-phonon, four-phonon and isotope scattering but none by electrons, and wave-like tunnelling between branches, on forces from r²SCAN", "program": "The DFT code, phono3py 4.13 and FourPhonon 1.3, with our own scripts for the force constants", "known_error": "In our test of r²SCAN near 300 K on 44 crystals that are bonded in three dimensions, it lay typically 13% above single crystals' measured values and 50% above polycrystals', and one in ten was off by a factor of 2. None of those was a metal or a magnet, or held hydrogen."}, "notes": ["The crystal is taken as perfectly ordered, and any mixing of its elements on one kind of site, as in a solid solution, would usually lower the conductivity, and greatly if their masses differ widely.", "The conductivity is a mean over directions, for the perfect lattice as it is at 0 K, whether or not that survives to this temperature.", "The strongest bonds set the cubic forces' share, which says little of a loosely held atom.", "The carriers' medians are weighted by the heat that each mode carries, and that of the free path needn't be the product of the other two. These medians follow whichever modes still carry the heat, so more scattering can raise them.", "The carriers' speed along a direction is only its part that way, and the figures that name no direction are of the mean.", "Branches are counted from the lowest at each wavevector.", "The phonons' mesh has 637 wavevectors, and a listed mode's share of the heat is that of all its equivalent wavevectors together. The modes nearest Γ also stand for the longer waves that the mesh misses, so their shares, and those of the lowest frequencies, depend on the mesh.", "Tunnelling between branches is in the conductivity, and is left out of the shares of the heat and of the medians. Tunnelling isn't calculated again for any figure in grains, with one isotope or without four-phonon scattering.", "The grains' walls are taken to scatter every phonon.", "As calculated, the crystal has no gap, or one of under 0.1 eV. Heat that electrons carry, which is most of a good metal's, is left out, and so is their scattering of phonons.", "The heat capacity and the diffusivity too are the vibrations' alone.", "Wavevectors q are in the reciprocal axes of the conventional cell."], "caution": "Some of these results are doubtful; see the notes after them.", "structure": {"cell": {"a": 9.191, "c": 4.49}, "sites": [["K", "2c", "1/3", "2/3", 0.25], ["Mo", "6h", 0.0315, 0.1788, 0.25], ["Se", "6h", 0.3581, 0.2943, 0.25]], "relaxed_in": "r²SCAN", "starting_structure": "a calculated one from the Materials Project"}, "values": {"conductivity_W_per_m_K": 3.3, "conductivity_by_axis_W_per_m_K": {"a": 0.45, "b": 0.45, "c": 8.8}, "isotopically_pure_conductivity_W_per_m_K": 3.5, "conductivity_in_100_nm_grains_W_per_m_K": 2.6, "lattice_thermal_diffusivity_mm2_per_s": 2.0, "isochoric_heat_capacity_MJ_per_m3_K": 1.65, "heat_carriers": {"median_free_path_nm": 20, "median_speed_km_per_s": 2.3, "median_lifetime_ps": 6.0, "percent_of_heat_capacity_that_carries_half_the_heat": 2.7}, "heat_carriers_along_the_best_direction": {"median_speed_km_per_s": 2.5, "median_lifetime_ps": 5.4, "percent_of_heat_capacity_that_carries_half_the_heat": 2.5}, "heat_carriers_along_the_worst_direction": {"median_speed_km_per_s": 1.2, "median_lifetime_ps": 20, "percent_of_heat_capacity_that_carries_half_the_heat": 0.12}, "frequency_below_which_heat_is_carried_cm-1": {"50%": 57, "90%": 220}, "percent_of_heat_by_frequency_cm-1": {"0 to 25": 10, "25 to 50": 37, "50 to 75": 20, "75 to 100": 4, "100 to 125": 5, "125 to 150": 3, "150 to 175": 1, "175 to 200": 3, "200 to 225": 8, "225 to 250": 4, "over 250": 4}, "percent_of_heat_by_branch": {"1": 18, "2": 15, "3": 19, "4": 17, "5": 1, "6": 1, "7 to 42": 29}, "modes_that_carry_the_most_heat": [{"branch": 3, "at": "q = (1/7, 0, 1/13)", "equivalent_wavevectors": 12, "frequency_cm-1": 36, "speed_km_per_s": 5.4, "lifetime_ps": 21, "percent_of_heat": 7.3}, {"branch": 3, "at": "q = (0, 0, 1/13)", "equivalent_wavevectors": 2, "frequency_cm-1": 34, "speed_km_per_s": 5.7, "lifetime_ps": 26, "percent_of_heat": 2.1}, {"branch": 4, "at": "q = (3/7, 0, 1/13)", "equivalent_wavevectors": 12, "frequency_cm-1": 42, "speed_km_per_s": 4.8, "lifetime_ps": 8.3, "percent_of_heat": 1.7}, {"branch": 4, "at": "q = (1/7, 2/7, 1/13)", "equivalent_wavevectors": 12, "frequency_cm-1": 42, "speed_km_per_s": 4.7, "lifetime_ps": 8.5, "percent_of_heat": 1.7}, {"branch": 4, "at": "q = (2/7, 1/7, 1/13)", "equivalent_wavevectors": 12, "frequency_cm-1": 42, "speed_km_per_s": 4.7, "lifetime_ps": 8.3, "percent_of_heat": 1.6}, {"branch": 4, "at": "q = (3/7, 1/7, 1/13)", "equivalent_wavevectors": 12, "frequency_cm-1": 43, "speed_km_per_s": 4.8, "lifetime_ps": 7.6, "percent_of_heat": 1.6}, {"branch": 3, "at": "q = (1/7, 0, 0)", "equivalent_wavevectors": 6, "frequency_cm-1": 15, "speed_km_per_s": 2.4, "lifetime_ps": 42, "percent_of_heat": 1.6}, {"branch": 4, "at": "q = (2/7, 2/7, 1/13)", "equivalent_wavevectors": 12, "frequency_cm-1": 43, "speed_km_per_s": 4.8, "lifetime_ps": 7.4, "percent_of_heat": 1.6}], "heat_capacity_weighted_anharmonic_linewidth_percent_of_frequency": 1.4, "cubic_forces_at_classical_thermal_displacements_percent_of_harmonic": 13, "four_phonon_percent_of_heat_carrying_phonons_scattering": 10, "tunnelling_percent_of_conductivity": 3}, "ground_state": {"method": "r²SCAN", "program": "dft", "energy_above_hull_meV_per_atom": 0, "magnetic_order": "none"}, "notes_on_the_results": {"notes": ["The force constants were fitted to the forces in 86 randomly displaced supercells, without the long-range forces of Born charges, which couldn't be calculated.", "The conductivity would be 15% higher without four-phonon scattering, and 6% lower in the relaxation-time approximation.", "Our own correction for the longest sound waves, which phono3py's mesh samples poorly, gives 6% of the conductivity.", "The fitted force constants give no imaginary phonon.", "Its harmonic spectrum, by frozen waves, isn't settled, since in the runs for the forces the crystal didn't keep the energy or the gap with which it relaxed. So its stability isn't known, and the same may have spoilt the numbers here.", "The remaining notes are on the crystal's structure and ground state.", "The ground state's bands, in r²SCAN, touch or overlap only slightly, and that functional can close a real gap."]}, "run_times": {"this_property": ["Drawing of randomly displaced supercells: 1 s on 4 vCPUs (AMD EPYC).", "r²SCAN single point, 90 runs: from 27 s (42 atoms, 2×2×2 k-mesh) to 5.3 min (70 atoms, 18 k-points) on 16 vCPUs, summing to 4.0 h.", "phono3py and FourPhonon, phonon Boltzmann transport with three-phonon scattering and randomly sampled four-phonon processes, after a fit of force constants to given forces (14 atoms, 637 three-phonon q-points): 4.2 min on 16 vCPUs (AMD EPYC).", "Together these used 64 vCPU-hours."]}}